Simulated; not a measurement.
{"formula": "C8H13ClN2O4Pd", "space_group": "P2_1/m", "property": "Bader charges", "method": {"name": "r²SCAN+rVV10, with Bader's analysis of the density", "program": "our DFT code", "known_error": "In our tests on over 100 crystals, our DFT code's and VASP's mean charges of an element differed by 0.01 e in the median, and by about 0.3 e at most, in perchlorates, where our DFT code's match a calculation with all the electrons."}, "notes": ["Sites are numbered by element in the order of the structure's list, and are given only where an element's atoms differ by 0.05 e or more.", "A Bader charge is not an oxidation state: in a salt it's usually smaller, and in an alloy it also counts how the atoms share the space.", "Our own script averages the atoms' charges, and gives any maximum of the density on a bond between two like atoms of a non-metal or metalloid to those atoms.", "The remaining notes are on the crystal's structure and ground state.", "In a crystal of molecules, the gap in r²SCAN+rVV10 was typically 35 to 45% narrower than by G₀W₀ in our tests."], "values": {"mean_charges_e": {"N": -1.35, "H": 0.1, "Pd": 0.62, "C": 0.22, "O": -1.06, "Cl": 3.3}, "charges_of_unlike_sites_e": {"H1": 0.08, "H2": 0.1, "H3": 0.11, "H4": 0.1, "H5": 0.12, "H6": 0.14, "H7": 0.03, "C1": -0.01, "C2": -0.04, "C3": 0.99, "C4": -0.16, "C5": 0.06}, "mean_basin_volumes_Å3": {"N": 18.2, "H": 6.2, "Pd": 21.5, "C": 10.3, "O": 17.1, "Cl": 5.4}}, "structure": {"cell": {"a": 7.194, "b": 10.388, "c": 8.102, "beta": 96.28}, "sites": [["N", "4f", 0.0824, 0.1088, 0.2176], ["H", "2e", 0.4138, 0.25, 0.4594], ["H", "4f", 0.077, 0.6322, 0.3936], ["H", "4f", 0.1948, 0.646, 0.0534], ["H", "4f", 0.2429, 0.5441, 0.5434], ["H", "4f", 0.3032, 0.5207, 0.949], ["H", "4f", 0.4067, 0.5762, 0.147], ["H", "4f", 0.5005, 0.6647, 0.7053], ["Pd", "2e", 0.9532, 0.25, 0.3397], ["C", "2e", 0.5206, 0.25, 0.3729], ["C", "2e", 0.7095, 0.25, 0.4699], ["C", "4f", 0.1676, 0.0356, 0.1506], ["C", "4f", 0.1858, 0.6356, 0.4977], ["C", "4f", 0.2752, 0.5572, 0.0702], ["O", "2e", 0.073, 0.25, 0.8441], ["O", "2e", 0.3858, 0.25, 0.9715], ["O", "4f", 0.3069, 0.1358, 0.7205], ["Cl", "2e", 0.2682, 0.25, 0.8146]], "relaxed_in": "r²SCAN+rVV10", "starting_structure": "a measured one from the Crystallography Open Database"}, "ground_state": {"method": "r²SCAN+rVV10", "program": "our DFT code", "energy_above_hull_meV_per_atom": 542, "magnetic_order": "none"}, "notes_on_the_results": {"notes": ["The basins leave out 2% of the cell, where the density is under 0.001 electrons per bohr³.", "The remaining notes are on the crystal's structure and ground state.", "Its volume ends 6% smaller than in the measured structure from which it began. The calculation leaves out thermal and zero-point expansion."]}, "run_times": {"this_property": ["Our DFT code, r²SCAN+rVV10 single point with Bader charges (58 atoms, 72 k-points): 29 s on 16 vCPUs (AMD EPYC)."]}}